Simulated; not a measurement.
{"film": "amorphous In–Hf oxide (In:Hf = 5:1)", "defect": "one added H", "series": "Added H atoms in amorphous In–Hf oxide (In:Hf = 5:1), from site to site", "method": "Plane-wave PAW DFT in our DFT code, at the one k-point (¼, ¼, ¼) and at the film's own fixed lattice. r²SCAN found the structures, with the middle of a smooth cutoff at 330 eV in the searches and then at 540 eV. HSE06, DD-PBE0 and HISS are single points at those structures, at 510 eV. DD-PBE0 has 1/ε∞ = 0.243 of exact exchange, by the film's calculated ε∞, and HISS is a double range-separated hybrid. An even number of electrons was relaxed without spin, and then tested for a lower magnetic state in r²SCAN, but in the hybrids only at saddles with a narrow gap. \"HSE06, relaxed\" is no single point, but has each structure converged again in HSE06. At each charge DFT relaxed starting structures about the site, and for a full shell that stayed there a learned potential proposed more. The lowest form at the site was taken, which needn't be the lowest in the cell. Where hops were searched, it then settled, step by step, into any lower minimum that it reaches with its electrons kept, either over less than 0.2 eV or, if that minimum is no hop away, by a way no higher than its lowest hop. Values are for the settled form unless they say otherwise. H was searched throughout one sphere, of radius 3.5 Å about an O, so its forms lie at different places. At +1 it's a hydroxyl. At −1 it was searched as H⁻ on metal, and separately as a hydroxyl beside two electrons that metals trap within 4.2 Å of the H, and a level takes the lower of those in each method unless it says otherwise. That second search mostly began by drawing two metals together as the O between them made way, or by making room for a lone pair on any Sn, Sb or Ge. It had no learned potential, hops or settling, so how fast its form arises is unknown, and charge 0 wasn't started from it. A formation energy has the Fermi level at the conduction edge, counts O from ½O₂ and H from ½H₂ at rest, and has Kumagai and Oba's correction for a charge's images. A level (q/q′) is the Fermi level at which those charges tie. Levels are counted from the same method's conduction edge in the perfect cell, with its atoms at rest, so a negative one is in the gap and a positive one in the band. That edge is at Γ, from a 2×2×2 mesh. Electrons that spread over more than a quarter of the atoms are the band's, and give no value. Atoms' shares and charges, lengths and harmonic wavenumbers are r²SCAN's. A free energy adds the ideal gas and three modes for each atom that comes or goes, and no other change in the film's vibrations or edges. To see whether the glass itself had relaxed, each full shell's form was undone, with any missing O put back in the best of up to 25 holes. A form one hop away wasn't, and may include such a gain. It's the end of one of the lowest few hops, and others may end lower. A metal counts as bonded to O and to H within 2.65 and 2.45 Å for In and 2.75 and 2.45 Å for Hf. A bond to O is broken or made if it passes that by 0.15 Å on both sides. Coordinates are in Å from the O, the vacant site, the H or the middle of two H.", "film's_making": "The film is modelled by 6 cubic and periodic cells of 155 atoms, with no surface and no hydrogen of their own. They're fully oxidised (In at +3, Hf at +4), so no cation dopes them, and they have no carriers. A learned potential cooled each from a melt, at 30 K/ps from 1,900 to 700 K, at no pressure. Its cations began mixed at random, and cells so small can't show whether they would separate. 5 more of this film's cells were dropped for beginning to crystallise. r²SCAN relaxed the cells to zero pressure, though a cube keeps a shear stress, mostly of 1 to 2 GPa, and aged them: it put a vacancy (neutral, and +2) or a proton at each O, or a hydride beside each metal atom, relaxed, undid that and relaxed again, and kept forms that were over 0.04 eV lower with no O–O or metal–metal bond. A wider search can still find lower ones. A sputtered or ALD film isn't made so, and its structure may differ.", "known_errors": "A random sample of defects was repeated, across some tens of amorphous oxides of In or Sn with various other cations. At the same structures, 34 r²SCAN levels differed in VASP by 0.03 eV, and 70 formation energies by 0.05 (root mean squares; 2 and 4% of the gap). From each method's conduction edge, 136 levels lay on average 0.53 eV higher in r²SCAN than in the RPA with G₀W₀'s edge, and 0.38 higher in HSE06 (20 and 14% of G₀W₀'s gap). DD-PBE0's and HISS's differed from the RPA's by 2 and 4% of it (root mean squares), though their gaps are 19 and 23% wider. None of those was a one-electron level, or that of a hydroxyl's own search. At 16 sites in ten oxides with other cations than In, Ga and Zn, about 50% more starts were added to r²SCAN's search for a hydroxyl at −1. Fourteen kept their energy within 0.05 eV. One came out 0.09 eV higher, and one 0.74 lower, which lowers its level by about a third of r²SCAN's gap. The following tests are of the same methods in amorphous In–Ga–Zn oxides. At 34 sites r²SCAN's search was repeated with twice the effort and another seed. Of their 60 forms, 49 kept their energy within 0.05 eV. Seven came out lower, by up to 0.4 eV (about 30% of r²SCAN's gap), and four higher, by up to 0.75. Forms in five compositions were relaxed again in cells eight times as large, in r²SCAN at the lower cutoff and with no new search. Some bare vacancies then gave their electrons to the band, and fell by 0.4 to 1.5 eV (30% of r²SCAN's gap or more), so the small cell can hold forms that a film wouldn't. They were all three neutral ones whose filled level lay within 0.3 eV of the conduction edge, three of 13 from there to 0.7, and seven of nine at +1 within 0.6, but none of 13 deeper forms. With electrons kept at the defect, 39 levels moved by 0.05 eV (root mean square; 4% of that gap), and 81 formation energies by 0.06, but 20 others, in which more than five atoms move over 0.5 Å, by 0.18 (15%). Those tests were made before the hydroxyl was searched at −1. With about twice the starts its energy stayed within 0.05 eV at 17 of 24 sites, fell at six, by up to 0.3 eV (about 25% of r²SCAN's gap), and rose at one, by 0.4. A site then also starts from the whole cell's other minima, which lowered about one in eight, by a median of 0.3 eV and up to 1.2. Others may be missed by as much. In cells eight times as large, 20 forms with two electrons trapped beside one H were relaxed again too. Five of the nine whose filled level lay over r²SCAN's conduction edge or within 0.3 eV of it gave them to the band, but none of 11 deeper ones. With their electrons kept, their levels moved by 0.05 eV (root mean square; 3% of r²SCAN's gap). With the hydroxyl, 13 r²SCAN levels differed in VASP by 0.02 eV (2% of the gap), and 11 lay on average 0.57 eV over the RPA's, HSE06's 0.36 over, DD-PBE0's 0.04 under and HISS's 0.06 over (19, 12, 1 and 2% of G₀W₀'s gap). The correction for images puts its whole charge at the H, which by a model of two point charges lowers its level by about 0.02 eV.", "lab_check": "Nothing that this method gives for defects in this film has been checked against measurements. Against six measured amorphous oxides with Sn or Mg, HSE06's gaps were on average 31% too narrow, and HISS's and DD-PBE0's 12 and 15% off (root mean squares). What follows is of the same method in oxides of In, Ga and Zn alone. We found no measured thermodynamic level or formation energy of this defect in an amorphous film, so those and their trends with composition are unchecked. r²SCAN and HSE06 make H a shallow donor in crystalline ZnO, In₂O₃ and β-Ga₂O₃, as H or muonium is observed to be, while DD-PBE0 and HISS put its (+1/−1) level 0.3 eV under β-Ga₂O₃'s conduction edge. In dense amorphous InGaZnO₄ each method makes the lowest H⁺ stabler than the lowest H⁻ up to the conduction edge, in all eight cells, and in HSE06 no neutral atom was stable at any of 58 sites, as measured carriers and muons imply. A hydroxyl beside two trapped electrons, which was searched after that check, is stabler than the cell's lowest H⁺ at the edge in one of them in DD-PBE0 and HISS, and in none in r²SCAN or HSE06. With no bar set, H⁻'s filled level there (at the 50 or so sites where it stood out from the valence band) was on average 27% shallower in HSE06 than a measured state that grows with H but may be OH's, and 3 to 6% deeper in HISS and DD-PBE0. Five of hydrogen's harmonic wavenumbers in crystalline ZnO and In₂O₃ were 5.3% from measured ones in r²SCAN (root mean square, with the stretches' anharmonicity taken out), which just misses our bar of 5%. HSE06's gap of amorphous InGaZnO₄ is 21% under measured ones, and DD-PBE0's and HISS's are 8 to 9% over.", "cell": {"atoms": "In50 Hf10 O95", "side_Å": 12.59, "film's_density_g/cm³": 7.47}, "site": "cell 5, site 150, an O that was chosen at random, apart from its cell's others", "cell's_gap_eV": {"r²SCAN": 1.55, "HSE06": 2.49, "DD-PBE0": 3.13, "HISS": 3.42, "HSE06, relaxed": 2.54}, "calculated_static_permittivity_in_the_correction": 18.2, "charges": [{"charge": "+1", "starting_structures": "52, of which 15 went to another place or bonding", "hydrogen_is": "a hydroxyl", "hydrogen": [{"nearest_O_Å": 0.971, "next_O_Å": 2.14, "between_those_O_Å": 2.61, "nearest_O's_metals": "In at 2.10 Å (6 O), In at 2.27 Å (7 O)", "Bader_charge_e": 0.56}], "from_the_chosen_site_Å": 2.76, "film's_change": {"furthest_move": "O by 0.86 Å", "move_over_0.5_Å": "2 O", "bonds_broken": "2 In–O and 1 Hf–O", "bonds_made": "1 In–O"}, "atoms_within_3.5_Å_xyz": "H 0.00 0.00 0.00; O 0.79 0.40 0.39; O 0.60 -1.81 -0.98; O -1.93 -0.09 -1.07; In 2.04 -0.25 -1.40; In -0.01 1.57 1.94; In -1.27 1.84 -1.66; In -2.41 -1.18 0.96; O 0.67 1.16 -2.54; O -1.21 2.61 0.38; In 0.59 -2.73 0.97; O -1.97 0.64 2.19; In -1.16 -1.81 -2.17; O -0.90 -2.00 2.15", "H's_wavenumbers_cm⁻¹": [3616, 1055, 611], "formation_energy_eV": {"r²SCAN": -0.74, "HSE06": -0.72, "DD-PBE0": -0.42, "HISS": -0.5, "HSE06, relaxed": -0.7}, "of_which_the_images'_correction_in_r²SCAN_eV": 0.06}, {"charge": "0", "searched_without": "any start from the hydroxyl beside trapped electrons, which with one electron may be a form too, and the lowest", "starting_structures": "2, of which 2 gave electrons to the conduction band", "no_form": "r²SCAN found none here, and the hybrids weren't tried."}, {"charge": "−1", "searched_as": "H⁻ on metal", "starting_structures": "45, of which 8 went to another place or bonding and 9 gave electrons to the conduction band", "hydrogen_is": "H on metal", "hydrogen": [{"nearest_O_Å": 2.407, "its_metals": "In at 2.01 Å (6 O), In at 2.03 Å (5 O)", "Bader_charge_e": -0.52}], "from_the_chosen_site_Å": 2.79, "film's_change": {"furthest_move": "O by 0.26 Å"}, "atoms_within_3.5_Å_xyz": "H 0.00 0.00 0.00; In 0.52 -1.82 -0.65; In 1.42 0.93 1.12; O -0.87 -0.68 -2.14; O -0.46 1.54 1.91; O -0.05 -2.05 1.53; O 2.35 -0.95 0.53; In -1.24 -0.47 2.24; O 1.98 1.61 -0.80; O -2.56 0.69 0.84; In 0.71 0.93 -2.53; In -2.73 -0.03 -1.19; O 1.83 -0.96 -2.21; O -1.86 2.05 -1.45; O 1.26 -0.23 2.95; Hf -1.79 2.65 0.50", "H's_wavenumbers_cm⁻¹": [1174, 1018, 766], "highest_filled_Kohn–Sham_level_with_over_8%_on_H,_where_near_or_over_the_valence_edge_eV": {"r²SCAN": -1.1, "HSE06": -1.83, "DD-PBE0": -2.47, "HISS": -2.6, "HSE06, relaxed": -1.83}, "formation_energy_eV": {"r²SCAN": 1.51, "HSE06": 1.44, "DD-PBE0": 1.14, "HISS": 1.15, "HSE06, relaxed": 1.43}, "of_which_the_images'_correction_in_r²SCAN_eV": 0.07, "to_add_for_a_free_energy_eV": {"for its H, against 0.05 bar of H₂": {"100 °C": 0.3, "250 °C": 0.42}}}, {"charge": "−1", "searched_as": "a hydroxyl beside two trapped electrons", "starting_structures": "83, of which 45 gave electrons to the conduction band, 7 went to another place or bonding and 3 trapped their charge elsewhere in the film. The structure given was relaxed from a minimum of another search in this cell", "hydrogen_is": "a hydroxyl", "hydrogen": [{"nearest_O_Å": 0.969, "next_O_Å": 2.18, "between_those_O_Å": 2.69, "nearest_O's_metals": "In at 2.12 Å (7 O), In at 2.23 Å (6 O)", "Bader_charge_e": 0.57}], "trapped_electrons": {"of_the_highest_filled_level": "In with 4 O has 18% (and gains 0.53 e), In with 4 O has 18% (and gains 0.51 e)", "closest_of_those_metals": "In–In at 2.78 Å, against 3.28 in the perfect film"}, "from_the_chosen_site_Å": 2.91, "film's_change": {"furthest_move": "O by 1.24 Å", "move_over_0.5_Å": "6 O and 3 In", "bonds_broken": "9 In–O and 2 Hf–O", "bonds_made": "5 In–O"}, "atoms_within_3.5_Å_xyz": "H 0.00 0.00 0.00; O 0.78 0.52 0.25; O 0.57 -1.72 -1.22; O -2.00 -0.13 -1.04; In 0.02 1.75 1.80; In 2.00 -0.04 -1.53; O -0.62 -1.58 2.02; In 0.65 -2.58 0.81; In -1.29 1.86 -1.74; In -2.44 -1.06 1.09; O -1.97 0.89 2.07; O -1.21 2.75 0.21; O 0.66 1.27 -2.65; In -1.24 -1.68 -2.31; O 2.53 -1.74 1.67", "H's_wavenumbers_cm⁻¹": [3659, 1004, 590], "trapped_electrons'_Kohn–Sham_level_eV": {"r²SCAN": -0.25, "HSE06": -0.74, "DD-PBE0": -1.35, "HISS": -1.19, "HSE06, relaxed": -0.91}, "formation_energy_eV": {"r²SCAN": 0.69, "HSE06": 0.39, "DD-PBE0": 0.12, "HISS": 0.05, "HSE06, relaxed": 0.36}, "of_which_the_images'_correction_in_r²SCAN_eV": -0.01, "relaxed_at_+1,_in_r²SCAN_at_the_lower_cutoff": {"over_the_form_given_at_+1_eV": 0.03, "film's_furthest_atom_from_its_first_place_Å": 0.84}}], "level_(+1/−1)_from_the_conduction_edge_eV": {"r²SCAN": 0.72, "HSE06": 0.56, "DD-PBE0": 0.27, "HISS": 0.27, "HSE06, relaxed": 0.53}, "that_level_with_each_form_at_−1_eV": {"searched as H⁻ on metal": {"r²SCAN": 1.13, "HSE06": 1.08, "DD-PBE0": 0.78, "HISS": 0.82, "HSE06, relaxed": 1.07}, "searched as a hydroxyl beside two trapped electrons": {"r²SCAN": 0.72, "HSE06": 0.56, "DD-PBE0": 0.27, "HISS": 0.27, "HSE06, relaxed": 0.53}}, "stable_charge_at_the_conduction_edge,_before_any_hop": {"r²SCAN": "+1", "HSE06": "+1", "DD-PBE0": "+1", "HISS": "+1", "HSE06, relaxed": "+1"}, "those_methods_agree_on_it": true, "notes": ["At charge +1, the film doesn't go back once the defect is undone, but in r²SCAN stays 0.12 eV over where it began.", "In the second form at −1, in r²SCAN, the highest filled level lies over the conduction edge or within 0.3 eV of it, so in a larger cell the band may take its electrons."], "note_on_the_runs": "A run of rough relaxations has up to four, with the time of all and the steps of the longest.", "run_times": ["rough r²SCAN relaxations of a search, in our DFT code, 57 runs (155 to 156 atoms): 52 to 2,775 s each on 4 vCPUs (AMD EPYC, Intel Xeon).", "relaxations with a learned potential, and not DFT, 2 runs (156 atoms): 6 s each on one shared H100.", "r²SCAN relaxation and single point, in our DFT code, 5 runs (155 to 156 atoms): 233 to 817 s each on 8 vCPUs (AMD EPYC, Intel Xeon).", "single points in HSE06, DD-PBE0, HISS, with the search for lower states, in our DFT code, 4 runs (155 to 156 atoms): 43 to 49 s each on one H100.", "HSE06 relaxation and single point, in our DFT code, 4 runs (155 to 156 atoms): 25 to 29 s each on one H100.", "r²SCAN force constants by finite differences, in our DFT code, 3 runs (156 atoms): 316 to 1,485 s each on 8 vCPUs (AMD EPYC, Intel Xeon).", "the molecule H₂ in each method, in our DFT code (2 atoms): 69 s on one H200.", "single points in r²SCAN, HSE06, DD-PBE0, HISS, with the search for lower states, in our DFT code (155 atoms): 121 s on one H100.", "single points in HSE06, with the search for lower states, in our DFT code (155 atoms): 42 s on one H100."]}